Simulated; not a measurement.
{"formula": "NaMnInBr4", "space_group": "P2_1/m", "property": "Bader charges", "method": {"name": "r²SCAN+U+rVV10 (U = 1.7 eV on Mn), with Bader's analysis of the density", "program": "our DFT code", "known_error": "In our tests on over 100 crystals, our DFT code's and VASP's mean charges of an element differed by 0.01 e in the median, and by about 0.3 e at most, in perchlorates, where our DFT code's match a calculation with all the electrons."}, "notes": ["A Bader charge is not an oxidation state: in a salt it's usually smaller, and in an alloy it also counts how the atoms share the space.", "Our own script averages the atoms' charges, and gives any maximum of the density on a bond between two like atoms of a non-metal or metalloid to those atoms.", "The remaining notes are on the crystal's structure and ground state.", "In our tests on five chlorides and bromides, the gap in r²SCAN with a U was up to 1.5 eV too narrow.", "r²SCAN+U+rVV10 can choose the wrong magnetic order, or give one to a crystal that really has none."], "values": {"mean_charges_e": {"Na": 0.89, "Mn": 1.28, "In": 0.77, "Br": -0.73}, "mean_basin_volumes_Å3": {"Na": 10.4, "Mn": 14.2, "In": 31.0, "Br": 39.9}}, "structure": {"cell": {"a": 7.051, "b": 7.345, "c": 8.708, "beta": 107.26}, "sites": [["Na", "2e", 0.2243, 0.25, 0.0605], ["Mn", "2e", 0.7666, 0.25, 0.1799], ["In", "2e", 0.229, 0.25, 0.5551], ["Br", "2e", 0.5364, 0.25, 0.9007], ["Br", "2e", 0.5729, 0.25, 0.3769], ["Br", "4f", -0.0117, 0.0076, 0.774]], "relaxed_in": "r²SCAN+U+rVV10 (U = 1.7 eV on Mn)", "starting_structure": "a calculated one from the Alexandria database"}, "ground_state": {"method": "r²SCAN+U+rVV10", "program": "our DFT code", "energy_above_hull_meV_per_atom": 75, "magnetic_order": "antiferromagnetic"}, "run_times": {"this_property": ["Our DFT code, r²SCAN+U+rVV10 single point with Bader charges (28 atoms, 48 k-points, spin-polarised): 1.7 min on 16 vCPUs (Intel Xeon)."]}}